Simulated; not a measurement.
{"formula": "Tl4IBr3", "space_group": "Cmmm", "property": "Bader charges", "method": {"name": "r²SCAN+rVV10, with Bader's analysis of the density", "program": "our DFT code", "known_error": "In our tests on over 100 crystals, our DFT code's and VASP's mean charges of an element differed by 0.01 e in the median, and by about 0.3 e at most, in perchlorates, where our DFT code's match a calculation with all the electrons."}, "notes": ["A Bader charge is not an oxidation state: in a salt it's usually smaller, and in an alloy it also counts how the atoms share the space.", "Our own script averages the atoms' charges, and gives any maximum of the density on a bond between two like atoms of a non-metal or metalloid to those atoms.", "The values leave out spin–orbit coupling.", "The remaining notes are on the crystal's structure and ground state.", "Without spin–orbit coupling, the gap in r²SCAN+rVV10 of a halide of Tl or Pb is typically about 10% too narrow.", "With spin–orbit coupling a gap in r²SCAN+rVV10 is usually too narrow, so it needn't be nearer the real one than the gap without."], "structure": {"cell": {"a": 9.435, "b": 13.388, "c": 4.746}, "sites": [["Tl", "4g", 0.2377, 0, 0], ["Tl", "4j", 0, 0.2441, 0.5], ["I", "2c", 0.5, 0, 0.5], ["Br", "2d", 0, 0, 0.5], ["Br", "4e", 0.25, 0.25, 0]], "relaxed_in": "r²SCAN+rVV10", "starting_structure": "a calculated one from the Alexandria database"}, "values": {"mean_charges_e": {"Tl": 0.65, "I": -0.57, "Br": -0.67}, "mean_basin_volumes_Å3": {"Tl": 33.2, "I": 48.6, "Br": 39.5}}, "ground_state": {"method": "r²SCAN+rVV10", "program": "our DFT code", "energy_above_hull_meV_per_atom": 36, "magnetic_order": "none"}, "run_times": {"this_property": ["Our DFT code, r²SCAN+rVV10 single point with Bader charges (8 atoms, 120 k-points): 37 s on 4 vCPUs (Intel Xeon)."]}}